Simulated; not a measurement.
{"formula": "ZrGa2Al", "space_group": "I-4m2", "property": "plasma frequency and Fermi velocity", "method": {"name": "r²SCAN", "program": "The DFT code and BoltzTraP2 26.3.1", "known_error": "In our tests on 28 metals, its plasma frequencies missed the measured ones by 13% in the median and were mostly too high, most of all in the magnets Fe and FeSn, at 1.7 and 2.6 times the measured."}, "notes": ["BoltzTraP2 interpolated the bands from 278 irreducible k-points. The sums over the Fermi surface are at 300 K, without spin–orbit coupling. The plasma frequency is Drude's, unscreened. All electrons are taken to have one mean free path λ, which isn't calculated. Correlations that make electrons heavier are left out."], "caution": "The crystal's structure or ground state is in some doubt; see the notes after the results.", "values": {"plasma_frequency_eV": 5.05, "rms_fermi_velocity_1e5_m_per_s": 7.9, "resistivity_times_mean_free_path_1e-16_ohm_m2": 15.7, "lowest_plasma_frequency_eV": 4.68, "highest_plasma_frequency_eV": 5.23, "resistivity_times_mean_free_path_along_best_axis_1e-16_ohm_m2": 15.1, "resistivity_times_mean_free_path_along_worst_axis_1e-16_ohm_m2": 16.9}, "structure": {"cell": {"a": 3.888, "c": 9.136}, "sites": [["Zr", "2a", 0, 0, 0], ["Ga", "2b", 0, 0, 0.5], ["Ga", "2c", 0, 0.5, 0.25], ["Al", "2d", 0, 0.5, 0.75]], "relaxed_in": "r²SCAN", "starting_structure": "a calculated one from the Alexandria database"}, "ground_state": {"method": "r²SCAN", "program": "dft", "energy_above_hull_meV_per_atom": 28, "magnetic_order": "none"}, "notes_on_the_results": {"notes": ["The plasma frequency is 5.23 eV in the ab plane and 4.68 along c, with a root mean square of 5.05. On their own k-mesh, these sums have 0.27 states per eV and atom at the Fermi level.", "The resistivity times λ is 15.1 × 10⁻¹⁶ Ω m² in the ab plane and 16.9 along c, with a harmonic mean of 15.7.", "The remaining notes are on the crystal's structure and ground state.", "The crystal lies 28 meV per atom above another structure of this formula, one from our own calculations in space group I4/mmm."]}, "run_times": {"this_property": ["r²SCAN single point with band energies, 3 runs (4 atoms, 600 k-points): from 13 s (bands at 108 k-points) to 18 s (bands at 278 k-points) on 4 vCPUs (AMD EPYC), summing to 47 s.", "BoltzTraP2, band interpolation and Boltzmann transport, 2 runs (4 atoms, 3 bands): 7 s (278 irreducible k-points) and 9 s (108 irreducible k-points) on 4 vCPUs (Intel Xeon).", "Together these used 4.2 vCPU-minutes."]}}